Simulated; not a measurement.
{"formula": "Fe2CoNiN", "space_group": "P4/mmm", "property": "band gap", "method": {"name": "HSE06, without phonons or spin–orbit coupling", "program": "dft", "known_error": "In our tests HSE06 left no gap in two magnets that are measured to have one of about 1 eV or more."}, "notes": ["The calculation keeps the crystal's symmetry, so it could miss a gap that needs orbitals or charges to order, or atoms to pair.", "The remaining notes are on the crystal's structure and ground state.", "r²SCAN can give a metal moments that are too large, or that the real one lacks, and can choose the wrong order."], "structure": {"cell": {"a": 3.804, "c": 3.652}, "sites": [["Fe", "2e", 0, 0.5, 0.5], ["Co", "1a", 0, 0, 0], ["Ni", "1c", 0.5, 0.5, 0], ["N", "1d", 0.5, 0.5, 0.5]], "relaxed_in": "r²SCAN", "starting_structure": "a calculated one from the Alexandria database"}, "values": {"band_gap_eV": 0.0}, "ground_state": {"method": "r²SCAN", "program": "dft", "energy_above_hull_meV_per_atom": 103, "band_gap_eV": 0.0, "magnetic_order": "ferromagnetic"}, "notes_on_the_results": {"notes": ["Neither spin has a gap at the Fermi level in HSE06."]}, "run_times": {"this_property": ["HSE06 single point with band energies, 2 runs (5 atoms, 250 k-points, bands at 14 k-points, spin-polarised): 23 to 28 s each on 16 vCPUs (AMD EPYC).", "PBEsol+U single point, 4 runs (5 atoms, 54 k-points, spin-polarised): 4 to 41 s each on 4 vCPUs (AMD EPYC), summing to 81 s.", "PBEsol+U search for the lowest filling of the orbitals (5 atoms, 54 k-points, spin-polarised, light settings): 98 s on 4 vCPUs (AMD EPYC).", "Together these used 26 vCPU-minutes."]}}